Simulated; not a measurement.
{"formula": "Sr6AgSi2", "space_group": "Immm", "property": "relaxed structure and formation energy", "method": {"name": "r²SCAN", "program": "dft", "known_error": "On alloys and other crystals with few anions or none in our tests, it missed measured formation enthalpies by 0.05 eV per atom and volumes by 1.5% on average. Its competing phases and elements may have used any of our builds. Put on one zero, their energies agreed within 0.13 meV per atom in nine of ten, but about one magnetic run in fifty ended in another state."}, "notes": ["A learned potential took the relaxation's first steps, and DFT finished it. No distortion of lower symmetry was looked for, except any that an order of spins or orbitals brings, so the crystal may be unstable against one.", "The hull is built from a list of measured and predicted phases of these elements, in the same method. Most of those were relaxed by a learned potential and then loosely by DFT, which in a few left the potential's cell as it was.", "In our tests the cohesive energies of 22 transition metals missed by 0.4 eV per atom on average, and a compound carries its elements' errors in proportion.", "The states at the Fermi level are averaged over about 0.1 eV.", "A label such as Sr1 counts that element's sites, in the structure's order.", "The formation energy is relative to fcc Sr (ferromagnetic in r²SCAN, unlike the real metal; the moments lower that metal by about 8 meV per Sr atom), fcc Ag and diamond Si.", "Our list of phases has no other structure of this formula, so none was compared.", "r²SCAN can give a metal moments that are too large, or that the real one lacks, and can choose the wrong order."], "structure": {"cell": {"a": 10.568, "b": 10.798, "c": 11.406}, "sites": [["Sr", "8l", 0, 0.3116, 0.3224], ["Sr", "8m", 0.1978, 0, 0.2328], ["Sr", "8n", 0.1801, 0.2833, 0], ["Ag", "2a", 0, 0, 0], ["Ag", "2c", 0.5, 0.5, 0], ["Si", "4e", 0.3745, 0, 0], ["Si", "4j", 0.5, 0, 0.3928]], "relaxed_in": "r²SCAN", "before_relaxation": {"source": "a calculated one from the Alexandria database", "space_group": "Immm", "cell": {"a": 10.584, "b": 10.809, "c": 11.402}, "sites": [["Sr", "8l", 0, 0.3105, 0.3204], ["Sr", "8m", 0.2023, 0, 0.2353], ["Sr", "8n", 0.1828, 0.2785, 0], ["Ag", "2a", 0, 0, 0], ["Ag", "2c", 0.5, 0.5, 0], ["Si", "4e", 0.377, 0, 0], ["Si", "4j", 0.5, 0, 0.3943]]}}, "values": {"formation_energy_eV_per_atom": -0.285, "energy_above_hull_meV_per_atom": 89, "cohesive_energy_eV_per_atom": 2.84, "band_gap_eV": 0.0, "states_at_fermi_level_per_eV_per_atom": 0.36, "unenhanced_sommerfeld_coefficient_mJ_per_K2_per_mol_of_atoms": 0.84, "density_g_per_cm3": 3.52, "volume_Å3_per_atom": 36.15, "magnetic_order": "ferromagnetic", "kind_of_order_is_decided_in_this_method": true, "net_moment_μB_per_formula_unit": 0.27, "dimensions_of_bonding": 3, "is_polar": false, "nearest_neighbours_Å": {"Si–Si": 2.44, "Sr–Si": 3.16, "Sr–Ag": 3.38}, "neighbours": {"Sr1": "3 Si (2 at 3.16 and 1 at 3.19 Å), 10 Sr at 3.84 to 4.15 Å and 1 Ag at 3.93 Å", "Sr2": "2 Si at 3.25 and 3.68 Å, 2 Ag at 3.38 and 3.70 Å and 9 Sr at 3.84 to 4.18 Å", "Sr3": "3 Si (2 at 3.25 and 1 at 3.68 Å), 2 Ag at 3.60 and 4.11 Å and 9 Sr at 3.81 to 4.15 Å", "Ag1": "8 Sr (4 at 3.38 and 4 at 3.60 Å)", "Ag2": "12 Sr (4 at 3.70, 4 at 3.93 and 4 at 4.11 Å) [icosahedron]", "Si1 and Si2": "1 Si at 2.44 to 2.65 Å and 8 Sr (6 at 3.16 to 3.25 and 2 at 3.68 Å)"}, "shortest_distances_of_other_pairs_Å": {"Ag–Si": 3.96}, "lowest_mixture_of_other_formulas": [{"formula": "Sr2Si", "space_group": "Pnma", "share_of_atoms": 0.667, "formation_energy_eV_per_atom": -0.463, "structure_is_from": "the Materials Project"}, {"formula": "Sr5Ag2", "space_group": "C2/c", "share_of_atoms": 0.194, "formation_energy_eV_per_atom": -0.168, "structure_is_from": "Alexandria"}, {"formula": "Sr3Ag2", "space_group": "R-3", "share_of_atoms": 0.139, "formation_energy_eV_per_atom": -0.236, "structure_is_from": "the Materials Project"}], "energy_above_that_mixture_meV_per_atom": 89}, "run_times": {"relaxation_and_ground_state": ["The learned potential PET-MAD, first guess at the structure, which DFT may not use (18 atoms): 9 s on 4 vCPUs (AMD EPYC).", "r²SCAN single point, 2 runs (18 atoms): 34 s (72 k-points, light settings) and 1.7 min (16 k-points, spin-polarised) on 4 vCPUs (Intel Xeon).", "r²SCAN single point, 4 runs (spin-polarised, light settings): from 33 s (18 atoms, 72 k-points) to 2.3 min (36 atoms, 32 k-points) on 16 vCPUs (Intel Xeon), summing to 5.6 min.", "r²SCAN relaxation, 4 runs (18 atoms): from 17 s (72 k-points, 6 steps) to 2.0 min (192 k-points, spin-polarised, 4 steps) on 16 vCPUs, summing to 4.5 min.", "r²SCAN single point with band energies (18 atoms, 192 k-points, bands at 92 k-points, spin-polarised): 60 s on 16 vCPUs (AMD EPYC).", "Together these used 3.1 vCPU-hours."]}}